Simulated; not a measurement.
{"formula": "Li3Ni2OsO6", "space_group": "C2/m", "property": "magnetic ground state among collinear orders", "method": {"name": "r²SCAN+U (U = 2.4 eV on Ni)", "program": "dft", "known_error": "On oxides and halides with a U in our tests, it told rightly whether a magnet has a net moment or is an antiferromagnet in 158 of 184, missed measured ordered moments by 0.3 μB on average, and gave an order to 10 of 11 that really have none. Its competing phases and elements may have used any of our builds. Put on one zero, their energies agreed within 0.13 meV per atom in nine of ten, but about one magnetic run in fifty ended in another state."}, "notes": ["The moments are spins alone, and a site's is that within a sphere whose radius is about 0.4 of its atom's shortest bond. That holds only a third to three quarters of a 4d or 5d ion's spin.", "A label such as O1 counts that element's sites, in the structure's order.", "The values with spin–orbit coupling rest on a further run, with no atom moved and the spins started along c. All the others leave it out.", "With spin–orbit coupling a gap in r²SCAN+U is usually too narrow, so it needn't be nearer the real one than the gap without.", "The magnetic orders were compared without spin–orbit coupling, which is strong on Os, and can change which is lowest."], "caution": "Some of these results are doubtful; see the notes after them.", "structure": {"cell": {"a": 5.156, "b": 8.912, "c": 5.083, "beta": 109.95}, "sites": [["Li", "2a", 0, 0, 0], ["Li", "4g", 0, 0.3294, 0], ["Ni", "4h", 0, 0.1666, 0.5], ["Os", "2d", 0, 0.5, 0.5], ["O", "4i", 0.2587, 0, 0.7288], ["O", "8j", 0.2369, 0.3409, 0.733]], "relaxed_in": "r²SCAN+U (U = 2.4 eV on Ni)", "starting_structure": "a calculated one from the Alexandria database"}, "values": {"magnetic_order": "antiferromagnetic", "kind_of_order_is_decided_in_this_method": true, "net_moment_μB_per_formula_unit": 0.0, "site_moments_μB": {"Ni": [1.65, -1.65], "Os": [1.41, -1.41], "O1": [0.03, -0.03]}, "with_spin_orbit": {"sizes_of_spin_moments_μB": {"Ni": 1.65, "Os": 1.36}}, "without_it_on_the_same_k_points": {"sizes_of_spin_moments_μB": {"Ni": 1.65, "Os": 1.41}}, "list_of_orders": [{"order": "the ground state's order (spins opposed in none of the Ni–Ni pairs at 2.96 Å, all of the Ni–Os pairs at 2.96 Å and none at 5.11 Å)", "energy_meV_per_magnetic_atom": -18.3}, {"order": "Ni opposed to Os (spins opposed in none of the Ni–Ni pairs at 2.96 Å, all of the Ni–Os pairs at 2.96 Å and all at 5.11 Å)", "energy_meV_per_magnetic_atom": -17.2}, {"order": "spins opposed in 2/3 of the Ni–Ni pairs at 2.96 Å, 2/3 of the Ni–Os pairs at 2.96 Å and none at 5.11 Å", "energy_meV_per_magnetic_atom": -16.1}, {"order": "spins opposed in all of the Ni–Ni pairs at 2.96 Å, half of the Ni–Os pairs at 2.96 Å and half at 5.11 Å", "energy_meV_per_magnetic_atom": -4.9}, {"order": "parallel spins", "energy_meV_per_magnetic_atom": 0}]}, "ground_state": {"method": "r²SCAN+U", "program": "dft", "energy_above_hull_meV_per_atom": 1}, "notes_on_the_results": {"notes": ["By their coarse meshes of k-points, the list's energies can be several meV off.", "Spins are opposed in all of the Ni–Os pairs at 2.97 Å.", "This is the lowest state found from 15 collinear starts. The list's distances and energies, per Ni or Os atom, are from rougher runs with fewer k-points, on the structure relaxed from parallel spins. With the two compared states relaxed and with the full k-points, this state lies 23 meV per Ni or Os atom below parallel spins. The list leaves out further states, from −15.3 up.", "The crystal has moments on Os, which has no U, and in our tests on such compounds the gap in r²SCAN+U was typically a third of HSE06's."]}}